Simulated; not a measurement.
{"formula": "Bi3AlS6", "space_group": "Cmc2_1", "property": "band gap under pressure", "method": {"name": "r²SCAN+rVV10, from cells of slightly less and more volume with the shape and atoms relaxed, at 0 K", "program": "dft", "known_error": "In our tests of r²SCAN on nine mostly stiff crystals without moments, the gap's dE/d ln V was on average 1.0 eV from the measured one and its dE/dP 7 meV per GPa, though a soft crystal's error per GPa can be many times that."}, "notes": ["The slopes leave out spin–orbit coupling, which can change them.", "The remaining notes are on the crystal's structure and ground state.", "Without spin–orbit coupling, the gap in r²SCAN+rVV10 of a compound of Pb, Bi or Po can be far wider than the real one, as it is in PbTe and Bi₂Te₃.", "With spin–orbit coupling a gap in r²SCAN+rVV10 is usually too narrow, so it needn't be nearer the real one than the gap without."], "caution": "Some of these results are doubtful; see the notes after them.", "structure": {"cell": {"a": 10.965, "b": 13.591, "c": 6.534}, "sites": [["Bi", "4a", 0, 0.1032, 0], ["Bi", "8b", 0.1858, 0.396, 0.0675], ["Al", "4a", 0, 0.3018, 0.6145], ["S", "4a", 0, 0.2801, 0.2763], ["S", "4a", 0, 0.454, 0.7527], ["S", "8b", 0.1609, 0.027, 0.2866], ["S", "8b", 0.163, 0.2357, 0.7781]], "relaxed_in": "r²SCAN+rVV10", "starting_structure": "a calculated one from the Alexandria database"}, "values": {"gap_slope_with_pressure_meV_per_GPa": 28.8, "gap_slope_with_log_volume_eV": -1.7, "least_direct_gap_slope_with_log_volume_eV": null, "hydrostatic_bulk_modulus_GPa": 59.2}, "ground_state": {"method": "r²SCAN+rVV10", "program": "dft", "energy_above_hull_meV_per_atom": 36, "band_gap_eV": 1.81, "band_gap_with_spin_orbit_eV": 1.25, "magnetic_order": "none"}, "notes_on_the_results": {"notes": ["With 2% less and more volume (steps of 0.02 in ln V), and the shape and atoms relaxed, the pressure changes by +1.30 and −1.06 GPa, which is a bulk modulus of 59.2 GPa. Each 1% of volume changes a by 0.37%, b by 0.47% and c by 0.16%.", "The r²SCAN+rVV10 gap changes by +34 meV when squeezed and by −34 meV when stretched, so dE/d ln V is −1.70 eV and dE/dP is 28.8 meV per GPa.", "The least direct gap changes by +71 meV when squeezed and by −81 meV when stretched. Those make no single slope. The squeezed side alone gives a dE/d ln V of −3.54 eV and the stretched side −4.04, and neither counts as a result."]}, "run_times": {"this_property": ["r²SCAN+rVV10 relaxation in a fixed cell, 8 runs (20 atoms, 90 k-points): from 32 s (5 steps) to 1.8 min (7 steps) on 16 vCPUs, summing to 6.6 min.", "r²SCAN+rVV10 single point with band energies, 3 runs (20 atoms, 24 k-points, bands at 27 k-points): 12 to 15 s each on 16 vCPUs (AMD EPYC), summing to 41 s.", "Together these used 1.9 vCPU-hours."]}}